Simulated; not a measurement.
{"formula": "Mn2VO6", "space_group": "P4_2/mnm", "property": "dielectric response", "method": {"name": "PBEsol+U (U = 3.9 eV on Mn and 2.4 eV on V) perturbation theory, at 0 K", "program": "dft", "known_error": "In our tests of PBEsol on magnetic insulators, nearly all with a U, the electronic permittivity was typically 17% above the measured one (17 crystals, whose mean errors ran from 5 to 40%), and the static one typically 15% off, mostly too high, and at worst by about 43% (19, many measured at room temperature)."}, "notes": ["The remaining notes are on the crystal's structure and ground state.", "In our tests on oxides, the gap in r²SCAN with a U missed measured ones by 0.5 eV on average, and was about as often too wide as too narrow.", "r²SCAN+U can choose the wrong magnetic order, or give one to a crystal that really has none."], "caution": "The crystal's structure or ground state is in some doubt; see the notes after the results.", "values": {"static_permittivity": null, "electronic_permittivity": null, "ionic_permittivity": null, "refractive_index": null, "principal_refractive_indices": null, "birefringence": null, "reflectance_below_the_gap": null, "electronic_polarisability_Å3_per_formula_unit": null, "static_permittivity_tensor": null, "electronic_permittivity_tensor": null, "born_charges_e": null, "infrared_active_frequencies_cm-1": null, "permittivity_that_each_adds": null, "other_optical_frequencies_cm-1": null, "highest_polar_longitudinal_frequency_cm-1": null}, "structure": {"cell": {"a": 4.432, "c": 8.703}, "sites": [["Mn", "4e", 0, 0, 0.3331], ["V", "2a", 0, 0, 0], ["O", "4f", 0.305, 0.305, 0], ["O", "8j", 0.3051, 0.3051, 0.3328]], "relaxed_in": "r²SCAN+U (U = 1.7 eV on Mn and 1 eV on V)", "starting_structure": "a calculated one from the Alexandria database"}, "ground_state": {"method": "r²SCAN+U", "program": "dft", "energy_above_hull_meV_per_atom": 16, "magnetic_order": "ferromagnetic"}, "notes_on_the_results": {"notes": ["No permittivity is given. In r²SCAN+U the gap is under 0.3 eV, so the crystal was relaxed again in PBEsol+U, with a U of 3.9 eV on Mn and 2.4 eV on V. These results are for that crystal, and the structure that is given is the one from which it began. The new cell is 0.7% larger, and its gap on the k-mesh is 0.01 eV. In PBEsol+U the crystal has no gap, so it screens a steady field completely.", "The remaining notes are on the crystal's structure and ground state.", "The gap depends on the magnetic order: on the k-points of the final runs in r²SCAN+U, an order with opposed spins at +15.6 meV per Mn or V atom has a gap about 0.4 eV wider than the given order's."]}, "run_times": {"this_property": ["PBEsol+U single point, 12 runs (18 atoms, spin-polarised): from 10 s (36 k-points, light settings) to 47 s (75 k-points) on 4 vCPUs (Intel Xeon), summing to 4.4 min.", "PBEsol+U single point (18 atoms, 512 k-points, spin-polarised): 16 s on 16 vCPUs (Intel Xeon).", "PBEsol+U search for the lowest filling of the orbitals, 2 runs (18 atoms, 18 k-points, spin-polarised, light settings): 23 to 34 s each on 4 vCPUs (Intel Xeon).", "PBEsol+U relaxation, 2 runs (18 atoms, spin-polarised): 11 s (216 k-points, 3 steps) and 14 s (100 k-points, 7 steps) on 16 vCPUs (Intel Xeon).", "PBEsol+U single point with band energies, 5 runs (18 atoms, 512 k-points, spin-polarised): from 10 s (bands at 10 k-points) to 77 s (bands at 417 k-points) on 16 vCPUs, summing to 2.8 min.", "Together these used 77 vCPU-minutes."]}}